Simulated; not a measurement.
{"formula": "Cs6WCl12", "space_group": "R-3", "property": "orbital make-up of the electronic states", "method": {"name": "r²SCAN+rVV10, with Löwdin's projections of the states", "program": "our DFT code", "known_error": "In our tests on 61 crystals, our DFT code and VASP agreed within 0.05 eV on a centre and 1 point on a share nine times in ten, but another choice of orbitals often changes a share by 10 to 60% of itself, and typically moves a centre by 0.1 eV, or by 0.3 for an early metal's d and 0.7 for a metal's p."}, "notes": ["Our DFT code projects the states on free atoms' orbitals, made orthogonal by Löwdin's method, and our own script averages over energy, so counts and shares are approximate.", "A shell's centre is the mean energy of the middle 80% of its filled states, over all its element's atoms, and its marks are the means around their 10% and 90% points. Its count includes its share of the bonds, so a formally empty shell has one too.", "Energies are from the valence-band top, and states are counted down to −17 eV. A shell may have gaps between its marks, so its centre is a mean and needn't be a level. Weight in a distant band can pull a mark far out, and the centre too.", "The shares of the highest filled and the lowest empty state are means over any states that are degenerate with them. Those within 0.3 eV can differ, since a flatter band nearby can outweigh that state.", "The rest of the states lies in shells that aren't named, such as most elements' outer s, or in no orbital, as between the atoms. Most metals' empty p shells aren't projected on, so their neighbours' counts and shares take in part of that weight.", "The empty d shell of Cs isn't projected on, so the other atoms' shares take in part of that weight.", "These states are calculated without spin–orbit coupling, which would split Cs 5p and W 5d."], "caution": "The crystal's structure or ground state is in some doubt; see the notes after the results.", "structure": {"cell": {"a": 12.882, "c": 17.39}, "sites": [["Cs", "18f", 0.0177, 0.281, 0.7394], ["W", "3a", 0, 0, 0], ["Cl", "18f", 0.0159, 0.2503, 0.241], ["Cl", "18f", 0.0446, 0.8819, 0.0767]], "relaxed_in": "r²SCAN+rVV10", "starting_structure": "a calculated one from the Alexandria database"}, "values": {"filled_shells": {"Cs 5p": {"electrons_per_atom": 6.0, "centre_eV": -6.15, "lower_mark_eV": -6.3, "upper_mark_eV": -5.9}, "W 5d": {"electrons_per_atom": 4.2, "centre_eV": null, "lower_mark_eV": null, "upper_mark_eV": -3.1}, "Cl 3p": {"electrons_per_atom": 5.5, "centre_eV": -1.49, "lower_mark_eV": -4.7, "upper_mark_eV": -0.1}}, "shares_within_0.3_eV_of_the_valence_band_top_percent": {"Cl 3p": 96, "W 5d": 1, "the rest": 4}, "shares_within_0.3_eV_of_the_conduction_band_bottom_percent": {"W 5d": 58, "Cl 3p": 39, "the rest": 3}, "shares_of_the_highest_filled_state_percent": {"Cl 3p": 94, "the rest": 6}, "shares_of_the_lowest_empty_state_percent": {"W 5d": 62, "Cl 3p": 34, "the rest": 4}}, "ground_state": {"method": "r²SCAN+rVV10", "program": "our DFT code", "energy_above_hull_meV_per_atom": 111, "magnetic_order": "none"}, "notes_on_the_results": {"notes": ["Part of W 5d lies far down, among the s bands, which pull its lower mark down to −11.8 eV, and can pull its centre too, which comes out at −5.15 eV, so neither is given as a value.", "The highest energy at which Cs 5p holds most of the states is −5.96 eV, and the next band begins 0.40 eV above that.", "The remaining notes are on the crystal's structure and ground state.", "At its size, the gap in r²SCAN+rVV10 is typically 20 to 40% too narrow, by our tests, and can be under half the real one."]}, "run_times": {"this_property": ["Our DFT code, r²SCAN+rVV10 single point with density of states (19 atoms, 3×3×3 k-mesh, 6×6×6 k-mesh for the density of states): 49 s on 16 vCPUs (Intel Xeon)."]}}